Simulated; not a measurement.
{"formula": "C3H7NO4", "space_group": "Pna2_1", "property": "band gap", "method": {"name": "HSE06, without phonons or spin–orbit coupling, but for the values that name the coupling", "program": "dft", "known_error": "In our tests on crystals of molecules or rare-gas atoms, HSE06's gap was 2 to 4.6 eV narrower than our G₀W₀'s and 3.8 narrower than one measured band gap, though 0.3 above one edge of absorption."}, "notes": ["Coordinates of k are in the reciprocal axes of the conventional cell."], "values": {"band_gap_eV": 4.92, "gap_type": "indirect, but nearly direct", "valence_top_at": "zone-boundary point k = (0, 0.5, 0.5)", "conduction_bottom_at": "Γ", "least_direct_gap_eV": 4.95, "least_direct_gap_at": "Γ", "band_gap_with_spin_orbit_eV": 4.92}, "structure": {"cell": {"a": 10.227, "b": 6.191, "c": 8.189}, "sites": [["C", "4a", 0.0488, 0.1208, 0], ["C", "4a", 0.1857, 0.1407, 0.0694], ["C", "4a", 0.2386, 0.9263, 0.1319], ["H", "4a", 0.0176, 0.9488, 0.59], ["H", "4a", 0.0455, 0.3787, 0.8594], ["H", "4a", 0.0538, 0.0125, 0.895], ["H", "4a", 0.0783, 0.5089, 0.5965], ["H", "4a", 0.1797, 0.8702, 0.2348], ["H", "4a", 0.2299, 0.8086, 0.0329], ["H", "4a", 0.2468, 0.7111, 0.4812], ["O", "4a", -0.0028, 0.325, 0.955], ["O", "4a", 0.1051, 0.2624, 0.3202], ["O", "4a", 0.1305, 0.4454, 0.6854], ["O", "4a", 0.2407, 0.9492, 0.7076], ["N", "4a", 0.183, 0.2972, 0.21]], "relaxed_in": "r²SCAN+rVV10", "starting_structure": "a measured one from the Crystallography Open Database"}, "ground_state": {"method": "r²SCAN+rVV10", "program": "dft", "energy_above_hull_meV_per_atom": 410, "band_gap_eV": 3.48, "magnetic_order": "none"}, "notes_on_the_results": {"notes": ["Spin–orbit coupling doesn't change the gap in r²SCAN on this structure, and so is taken not to change HSE06's.", "The remaining notes are on the crystal's structure and ground state.", "Its volume ends 7% smaller than in the measured structure from which it began. The calculation leaves out thermal and zero-point expansion."]}, "run_times": {"this_property": ["HSE06 single point with band energies (60 atoms, 12 k-points, bands at 8 k-points): 39 s on 16 vCPUs (AMD EPYC).", "r²SCAN single point (60 atoms, 24 k-points): 23 s on 4 vCPUs (AMD EPYC).", "r²SCAN single point (60 atoms, 72 k-points): 23 s on 16 vCPUs (AMD EPYC).", "r²SCAN single point with band energies, 3 runs (60 atoms, 24 k-points): from 9 s (bands at 7 k-points) to 20 s (bands at 20 k-points) on 16 vCPUs (AMD EPYC), summing to 47 s.", "r²SCAN+SOC single point with band energies (60 atoms, 24 k-points, with a search for the band edges over many further k-points): 1.9 min on 16 vCPUs (AMD EPYC).", "Together these used 62 vCPU-minutes.", "Of these, the runs added for a study of the band edges with spin–orbit coupling (methods run: r²SCAN, r²SCAN+SOC) used 51 vCPU-minutes.", "A calculation may also rest on runs that weren't added for it."]}}